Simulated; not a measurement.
{"formula": "La2PdGe", "space_group": "Amm2", "property": "relaxed structure and formation energy", "method": {"name": "r²SCAN", "program": "dft", "known_error": "On alloys and other crystals with few anions or none in our tests, it missed measured formation enthalpies by 0.05 eV per atom and volumes by 1.5% on average. Its competing phases and elements may have used any of our builds. Put on one zero, their energies agreed within 0.13 meV per atom in nine of ten, but about one magnetic run in fifty ended in another state."}, "notes": ["A learned potential took the relaxation's first steps, and DFT finished it. No distortion of lower symmetry was looked for, except any that an order of spins or orbitals brings, so the crystal may be unstable against one.", "The hull is built from a list of measured and predicted phases of these elements, in the same method. Most of those were relaxed by a learned potential and then loosely by DFT, which in a few left the potential's cell as it was.", "In our tests the cohesive energies of 22 transition metals missed by 0.4 eV per atom on average, and a compound carries its elements' errors in proportion.", "The states at the Fermi level are averaged over about 0.1 eV.", "A label such as La1 counts that element's sites, in the structure's order.", "The formation energy is relative to double hcp La, fcc Pd (ferromagnetic in r²SCAN, unlike the real metal; the moments lower that metal by about 10 meV per Pd atom) and diamond Ge."], "values": {"formation_energy_eV_per_atom": -0.901, "energy_above_hull_meV_per_atom": 33, "cohesive_energy_eV_per_atom": 4.86, "band_gap_eV": 0.0, "states_at_fermi_level_per_eV_per_atom": 0.33, "unenhanced_sommerfeld_coefficient_mJ_per_K2_per_mol_of_atoms": 0.79, "density_g_per_cm3": 7.08, "volume_Å3_per_atom": 26.8, "magnetic_order": "none", "dimensions_of_bonding": 3, "is_polar": true, "nearest_neighbours_Å": {"Pd–Ge": 2.84, "La–Pd": 3.13, "La–Ge": 3.14}, "neighbours": {"La1": "4 Ge at 3.14 Å, 3 Pd (2 at 3.23 and 1 at 3.28 Å) and 6 La (2 at 3.82 and 4 at 4.03 Å)", "La2": "4 Pd at 3.13 Å, 3 Ge (2 at 3.21 and 1 at 3.30 Å) and 6 La (2 at 3.82 and 4 at 4.03 Å)", "Pd": "2 Ge at 2.84 Å (103° apart) and 7 La (4 at 3.13, 2 at 3.23 and 1 at 3.28 Å)", "Ge": "2 Pd at 2.84 Å (103° apart) and 7 La (4 at 3.14, 2 at 3.21 and 1 at 3.30 Å)"}, "lowest_mixture_of_other_formulas": [{"formula": "La4Ge3", "space_group": "I-43d", "share_of_atoms": 0.438, "formation_energy_eV_per_atom": -0.974, "structure_is_by_analogy": true}, {"formula": "LaPd", "space_group": "Cmcm", "share_of_atoms": 0.375, "formation_energy_eV_per_atom": -0.844, "structure_is_from": "the Materials Project"}, {"formula": "LaPdGe", "space_group": "Pnma", "share_of_atoms": 0.188, "formation_energy_eV_per_atom": -1.019, "structure_is_by_analogy": true}], "energy_above_that_mixture_meV_per_atom": 33}, "structure": {"cell": {"a": 4.44, "b": 4.215, "c": 11.454}, "sites": [["La", "2a", 0, 0, 0], ["La", "2b", 0.5, 0, 0.2711], ["Pd", "2a", 0, 0, 0.714], ["Ge", "2b", 0.5, 0, 0.5593]], "relaxed_in": "r²SCAN", "before_relaxation": {"source": "a guess, made by putting other elements into a known structure and scaling its cell", "space_group": "Amm2", "cell": {"a": 4.376, "b": 4.313, "c": 11.161}, "sites": [["La", "2a", 0, 0, 0], ["La", "2b", 0.5, 0, 0.2789], ["Pd", "2a", 0, 0, 0.7068], ["Ge", "2b", 0.5, 0, 0.5684]]}}, "notes_on_the_results": {"notes": ["Another structure of this formula, one from Alexandria in space group P2_1/m, lies 14 meV per atom above the crystal.", "No lower state came from starting with parallel spins."]}, "run_times": {"relaxation_and_ground_state": ["The learned potential PET-MAD, first guess at the structure, which DFT may not use (4 atoms): 11 s on 4 vCPUs (Intel Xeon).", "r²SCAN single point, 4 runs (4 atoms): from 7 s (288 k-points, light settings) to 13 s (288 k-points, spin-polarised, light settings) on 4 vCPUs (AMD EPYC), summing to 41 s.", "r²SCAN relaxation (4 atoms, 420 k-points, 6 steps): 20 s on 4 vCPUs (AMD EPYC).", "r²SCAN relaxation (4 atoms, 1,944 k-points, 5 steps): 22 s on 16 vCPUs (AMD EPYC).", "r²SCAN single point with band energies (4 atoms, 400 k-points, bands at 351 k-points): 22 s on 4 vCPUs (AMD EPYC).", "Together these used 12 vCPU-minutes."]}}